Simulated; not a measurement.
{"title": "Diffusion of Fe through RhSi, by Rh vacancies", "series": ["Fe in silicides, on a metal's site", "Guests in RhSi, on the Rh site"], "method": "Plane-wave PAW DFT in our DFT code, in a neutral periodic cell of the ideal crystal, of fixed size, at 0 K, with no zero-point energy or spin–orbit coupling. The learned potential PET-OMat-S 1.0 proposed starting structures, and gives none of the values. r²SCAN relaxed them with quicker settings: a 2×2×2 k-mesh, a smearing of 0.2 eV, coarser grids, larger cores for a host's late metals, and plane waves that fade out around 390 eV. r²SCAN's energies are single points at those structures, on a 6×6×5 mesh (interpolated from a coarser one) with that cutoff at 510 eV and a search for lower electronic and magnetic states, and are extrapolated from a smearing of 0.1 eV to none. PBEsol, RPBE and optB86b-vdW gave single points on the coarse mesh, with spin only where r²SCAN has moments and with those structures stretched to each one's own lattice, and take r²SCAN's correction for the mesh.", "search": "The potential found 15 forms and tried 72 paths between them. r²SCAN then made 16 relaxations, screened the saddles that could matter by single points, and made 19 climbing-image elastic bands, from bent starts. No saddle's vibrations were calculated. The search allows one vacancy, within 5.2 Å of the guest, and at most one host atom on a wrong site, so it leaves out clusters of vacancies. This is diffusion through the perfect lattice, while in a real film grain boundaries are often much faster.", "definitions": "The migration barrier is the highest saddle of the lowest path found on which the guest can travel without end, over the defect's lowest form. The pair has to travel as a whole, so the vacancy must also get round the guest, or leave it and come back. A binding energy is positive where the two attract. The activation energies are the highest saddle over the lone guest on its site, with and without the cost of making the vacancy, and hold at low temperature while few guests are paired. But where a vacancy costs less than the binding energy, most guests on these sites are paired in equilibrium, so the one with equilibrium vacancies counts from the pair, and equals the migration barrier. Clusters aren't allowed for. A guest that prefers another sort of site has to pay that difference too. A removed host atom goes to a reservoir at either of two limits. Each is where the host meets that pure element (face-centred cubic Rh; diamond-cubic Si) or, if that comes first, where the other element's vacancies cost nothing. Each method has its own limits, which are named as in r²SCAN. These are outer bounds, which ignore antisites, the host's other compounds and any that the guest would form. A relaxation volume is by how much the defect would swell the crystal at a fixed shape (which the bulk modulus also assumes), and directions are on the conventional cell's three axes.", "known_errors": "Against measurements, the main method's activation energies with equilibrium vacancies, taken at a pure element's chemical potential or midway between the two and not at these records' narrower limits, were 51% off on average (2.25 eV, and at worst 101% too high, for Mo in MoSi₂) for 10 cases in TiC, ZrC, NbC, NiAl, MoSi₂, TiSi₂, CoSi₂ and TiN, and 9 were too high. That misses our mark for the values. The other functionals erred alike. The cell's size and the search's limits explain a part. The rest, which wasn't tested, is probably that real samples are off stoichiometry, and diffuse by clusters of defects or along boundaries. So diffusion in a real film may be many decades faster. The barrier wasn't checked apart from the other terms. In tests, a final mesh 1.6 times as dense moved 9 barriers by 0.01 eV on average (0.4% of their size, and 0.03 eV at most), and 21 vacancies' formation energies by 0.03 eV on average (1.4% of their size, and 0.13 eV at most). Cells of twice the size moved 14 barriers by 0.09 eV on average (3.0% of their size, and 0.39 eV at most), and 12 vacancies' formation energies by 0.07 eV on average (2.3% of their size, and 0.29 eV at most). VASP in our DFT code's place moved 7 barriers by 0.01 eV on average (0.3% of their size, and 0.02 eV at most), and 4 vacancies' formation energies by 0.01 eV on average (0.3% of their size, and 0.02 eV at most). The search can miss a lower path or form. Of 53 routes that a test searched again, twice as hard and with other potentials, 4 ended with a saddle or a resting form over 0.1 eV lower, and 2 with one that much higher, by up to 23% of the barrier. Binding energies are less sure in proportion. The denser mesh moved 7 of them by 0.03 eV on average (9% of their size, and 0.06 eV at most), and the larger cells moved 10 by 0.04 eV (10%, and 0.14 eV at most).", "doubts": ["Some of these results are doubtful; see the notes after them."], "host": {"name": "RhSi", "structure": "MnP type", "space_group": "Pnma (62)", "r²SCAN lattice constants, Å": [5.545, 3.092, 6.376], "r²SCAN bulk modulus, GPa": 218, "supercell": "96 sites, at least 11.26 Å from their images", "formation energy, eV per atom": {"r²SCAN": -0.85, "PBEsol": -0.89, "RPBE": -0.79, "optB86b-vdW": -0.78}, "r²SCAN mean Bader charges, e": {"Rh": -0.81, "Si": 0.81}, "r²SCAN chemical potentials, in eV from the pure elements'": {"Rh-rich": {"Rh": 0.0, "Si": -1.69}, "Si-rich": {"Rh": -1.69, "Si": 0.0}}}, "values": {"migration barrier, eV": {"r²SCAN": 2.89, "PBEsol": 2.77, "RPBE": 2.43, "optB86b-vdW": 2.54}, "vacancy's formation energy, eV": {"against pure Rh": {"r²SCAN": 2.96, "PBEsol": 2.87, "RPBE": 2.72, "optB86b-vdW": 2.73}, "Rh-rich": {"r²SCAN": 2.96, "PBEsol": 2.87, "RPBE": 2.72, "optB86b-vdW": 2.73}, "Si-rich": {"r²SCAN": 1.27, "PBEsol": 1.1, "RPBE": 1.14, "optB86b-vdW": 1.16}}, "activation energy with equilibrium vacancies, eV": {"Rh-rich": {"r²SCAN": 5.65, "PBEsol": 5.55, "RPBE": 5.03, "optB86b-vdW": 5.19}, "Si-rich": {"r²SCAN": 3.96, "PBEsol": 3.78, "RPBE": 3.45, "optB86b-vdW": 3.62}}, "binding energy of the lowest pair, eV": {"r²SCAN": 0.2, "PBEsol": 0.09, "RPBE": 0.11, "optB86b-vdW": 0.09}, "activation energy at a fixed concentration of vacancies, eV": {"r²SCAN": 2.69, "PBEsol": 2.68, "RPBE": 2.31, "optB86b-vdW": 2.45}, "r²SCAN binding energy of a pair 4.51 Å apart, partly with the quicker settings, eV": 0.04, "the path's highest hop that moves the guest": {"in which": "the guest moves 2.96 Å", "its top over the lowest pair, eV": {"r²SCAN": 2.5, "PBEsol": 2.83, "RPBE": 2.37, "optB86b-vdW": 2.54}}, "directions": "That barrier is for travel along [0 1 0] or any equivalent. A vacancy that goes further than 5.2 Å from the guest wasn't tried, and might open more directions at that barrier.", "migration barrier within the (0 0 1) plane or any equivalent (an upper bound), eV": {"r²SCAN": 3.1, "PBEsol": 2.77, "RPBE": 2.56, "optB86b-vdW": 2.63}, "migration barrier in all three dimensions (an upper bound), eV": {"r²SCAN": 3.44, "PBEsol": 3.25, "RPBE": 2.96, "optB86b-vdW": 2.99}, "agreement": "r²SCAN, PBEsol, RPBE and optB86b-vdW put the migration barrier from 2.43 to 2.89 eV, a spread of 16% of r²SCAN's value."}, "rates": {"about": "Each is log₁₀ of a rate in s⁻¹, as ν exp(−E/kT) with that functional's energy. ν is 3.5 THz, the frequency in a sine-shaped well of the limiting hop's r²SCAN height, length and mass. That leaves out the entropy and the number of equivalent hops, which can add two or more decades, and an error of 0.1 eV is 0.75 decades at 400 °C.", "one pair's passages over the highest saddle": {"100 °C": {"r²SCAN": -26.4, "PBEsol": -24.9, "RPBE": -20.2, "optB86b-vdW": -21.8}, "400 °C": {"r²SCAN": -9.1, "PBEsol": -8.2, "RPBE": -5.6, "optB86b-vdW": -6.5}, "800 °C": {"r²SCAN": -1.0, "PBEsol": -0.5, "RPBE": 1.2, "optB86b-vdW": 0.6}}}, "the lowest form, in r²SCAN": {"form": "The guest is on a site of Rh, 0.03 Å from its centre. Empty site: Rh (4.1 Å from the guest).", "guest's nearest atoms' distances, Å": {"Si": [2.38, 2.4, 2.44, 2.5, 2.51, 2.52], "Rh": [2.76, 2.84, 2.98, 2.99, 3.07]}, "guest's Bader charge, e": 0.26, "guest's Bader volume, Å³": 11.5, "guest's moment, μB": 2.4, "relaxation volume, Å³": -6.0, "atoms around the guest (x y z from it, Å)": "Si -1.06 1.49 1.53; Si -1.06 -1.54 1.51; Si -1.79 -0.01 -1.67; Si 0.94 0.11 2.32; Si 1.72 -1.57 -0.94; Si 1.73 1.56 -0.94; Rh 2.69 -0.01 0.58; Rh -2.78 -0.01 0.58; Rh -0.05 1.52 -2.56; Rh -0.05 -1.53 -2.58; Rh -0.02 3.07 0.01; Rh -0.02 -3.10 -0.01"}, "the highest saddle, in r²SCAN": {"on a hop in which": "an atom of Rh moves 3.16 Å", "that atom's nearest atoms' distances, Å": {"Si": [2.21, 2.27, 2.49, 2.49], "Fe": [2.62]}, "guest's nearest atoms' distances, Å": {"Si": [2.33, 2.33, 2.37, 2.43, 2.43, 2.52], "Rh": [2.62, 2.76, 2.81]}, "guest's Bader charge, e": 0.04, "guest's Bader volume, Å³": 11.6, "guest's moment, μB": 2.01, "relaxation volume, Å³": 0.1, "guest's moment in the other methods, μB": {"PBEsol": 0.42, "RPBE": 1.38, "optB86b-vdW": 0.88}, "atoms around the guest (x y z from it, Å)": "Si -1.04 -1.55 1.40; Si -1.04 1.55 1.40; Si 1.00 0.00 2.15; Si 1.57 1.46 -1.16; Si 1.57 -1.46 -1.16; Si -1.89 0.00 -1.66; Rh 0.17 0.00 -2.62; Rh 2.73 0.00 0.42; Rh -2.77 0.00 0.50; Rh 0.01 -3.11 -0.16; Rh 0.01 3.11 -0.16"}, "path": {"about": "Energies here are r²SCAN's with the quicker settings, over form A, which is the lowest with the final ones. These hops can be repeated without end, and each round advances the guest by 1.55 Å along [0 1 0] on average.", "forms": {"A": {"energy, eV": 0.0, "form": "The guest is on a site of Rh, 0.03 Å from its centre. Empty site: Rh (4.1 Å from the guest)."}, "B": {"energy, eV": 0.29, "form": "The guest is on a site of Rh, 0.04 Å from its centre. Empty site: Rh (3.0 Å from the guest)."}}, "hops": [{"from": "B", "to": "B", "in which": "an atom of Rh moves 3.16 Å", "top, eV": 2.88}, {"from": "B", "to": "B", "in which": "the guest moves 2.96 Å", "top, eV": 2.46}]}, "notes_on_the_results": {"doubts": ["A host atom's hop limits the path, and atoms can take wrong sites well under its top. Cycles with two host atoms on wrong sites weren't tried, so the barrier is an upper bound."]}, "run_times": ["r²SCAN relaxation of the perfect supercell, in our DFT code (96 atoms): 36 s on 16 vCPUs (AMD EPYC).", "r²SCAN single points at the full cutoff, on the fine mesh with a search for lower electronic states, and on the coarse mesh, in our DFT code, 13 runs (95 to 96 atoms): 27 to 72 s each on one H100.", "single points in PBEsol, RPBE, optB86b-vdW, in our DFT code, 4 runs (95 to 96 atoms): 10 to 163 s each on one H100.", "relaxations of a reference crystal or molecule in each functional, in our DFT code, 8 runs (1 to 8 atoms): 6 to 96 s each on 8 vCPUs (AMD EPYC, AMD EPYC 9755).", "a search for forms and paths with the learned potential PET-OMat-S 1.0, which only proposes structures (95 atoms): 744 s on 8 vCPUs (AMD EPYC).", "a stretch of the search for the lowest path, which is many r²SCAN relaxations and elastic bands, in our DFT code (95 atoms): 865 s on one H100.", "a search for single sites' forms with the learned potential PET-OMat-S 1.0, which only proposes structures, 2 runs (95 to 96 atoms): 53 to 259 s each on 4 vCPUs (AMD EPYC, Intel Xeon).", "r²SCAN relaxations of one site, in our DFT code, 2 runs (95 to 96 atoms): 76 to 227 s each on 8 vCPUs (AMD EPYC, Intel Xeon 6975P-C)."]}